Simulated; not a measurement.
{"formula": "BaLa3Mn4O10", "space_group": "Cc", "property": "relaxed structure and formation energy", "method": {"name": "r²SCAN+U (U = 1.7 eV on Mn)", "program": "dft", "known_error": "On oxides and halides with a U in our tests, it missed measured formation enthalpies by 0.03 eV per atom and volumes by 1% on average. Its competing phases and elements may have used any of our builds. Put on one zero, their energies agreed within 0.13 meV per atom in nine of ten, but about one magnetic run in fifty ended in another state."}, "notes": ["The hull is built from a list of measured and predicted phases of these elements, in the same method. Most of those were relaxed by a learned potential and then loosely by DFT, which in a few left the potential's cell as it was.", "The energies of the metals with a U, and of O₂, F₂ and Cl₂, each have a shift that is fitted to measured formation enthalpies.", "A label such as La1 counts that element's sites, in the structure's order.", "The formation energy is relative to bcc Ba, double hcp La, Mn's fitted energy and O₂'s fitted energy.", "Its gap is called direct or indirect in the zone of the magnetic cell, which is twice as large as the crystal's primitive cell and folds its bands.", "In our tests on oxides, the gap in r²SCAN with a U missed measured ones by 0.5 eV on average, and was about as often too wide as too narrow.", "r²SCAN+U can choose the wrong magnetic order, or give one to a crystal that really has none."], "caution": "Some of these results are doubtful; see the notes after them.", "values": {"formation_energy_eV_per_atom": -2.859, "energy_above_hull_meV_per_atom": 34, "band_gap_eV": 0.76, "gap_is_direct": false, "least_direct_gap_eV": 0.9, "density_g_per_cm3": 5.94, "volume_Å3_per_atom": 14.5, "magnetic_order": "antiferromagnetic", "kind_of_order_is_decided_in_this_method": false, "net_moment_μB_per_formula_unit": 0.0, "dimensions_of_bonding": 3, "is_polar": true, "nearest_neighbours_Å": {"Mn–O": 1.93, "La–O": 2.3, "Ba–O": 2.6}, "neighbours": {"Ba": "9 O at 2.60 to 3.06 Å", "La1": "8 O at 2.32 to 3.24 Å [1 more O at 3.45 Å]", "La2": "7 O at 2.30 to 2.69 Å [1 more O at 3.14 Å]", "La3": "8 O (7 at 2.38 to 2.86 and 1 at 3.22 Å) [1 more O at 3.39 Å]", "Mn1": "6 O at 2.06 to 2.26 Å [MnO₆ octahedron, angles 85 to 102°]", "Mn2": "6 O (4 at 1.93 to 1.97 and 2 at 2.31 to 2.35 Å) [MnO₆ octahedron, uneven bonds, angles 85 to 99°]", "Mn3 and Mn4": "4 O at 1.98 to 2.11 Å [MnO₄, with angles of 98 to 137°]", "O1, O2 and O4": "2 Mn at 1.93 to 2.09 Å (164 to 177° apart), 3 La at 2.54 to 2.86 Å and 1 Ba at 2.71 to 2.93 Å", "O3": "2 Mn at 1.94 and 2.06 Å (165° apart), 3 La (1 at 2.54, 1 at 2.63 and 1 at 2.95 Å) and 1 Ba at 2.95 Å", "O5": "2 Mn at 2.01 and 2.26 Å and 2 La at 2.38 and 2.56 Å", "O6": "2 Mn at 1.98 and 2.31 Å and 3 La (1 at 2.39, 1 at 2.50 and 1 at 3.22 Å)", "O7": "2 Mn at 2.05 and 2.06 Å (123° apart), 1 La at 2.30 Å and 1 Ba at 2.60 Å", "O8": "2 Mn at 2.11 Å (119° apart) and 2 La at 2.42 and 2.46 Å", "O9": "2 Mn at 2.01 and 2.35 Å, 1 La at 2.32 Å and 2 Ba at 2.86 Å", "O10": "2 Mn at 2.01 and 2.21 Å, 2 La at 2.40 and 3.24 Å and 2 Ba at 2.71 and 3.06 Å"}, "shortest_distances_of_other_pairs_Å": {"La–Mn": 3.26, "Ba–Mn": 3.39, "Mn–Mn": 3.6, "La–La": 3.64, "Ba–La": 3.74}, "lowest_mixture_of_other_formulas": [{"formula": "BaLaMn2O5", "space_group": "P4/mmm", "share_of_atoms": 0.5, "formation_energy_eV_per_atom": -2.815, "structure_is_by_analogy": true}, {"formula": "La2O3", "space_group": "P-3m1", "share_of_atoms": 0.278, "formation_energy_eV_per_atom": -3.771, "structure_is_from": "the Materials Project"}, {"formula": "MnO", "space_group": "Fm-3m", "share_of_atoms": 0.222, "formation_energy_eV_per_atom": -1.97, "structure_is_from": "the Materials Project"}], "energy_above_that_mixture_meV_per_atom": 34}, "structure": {"cell": {"a": 17.294, "b": 5.605, "c": 11.404, "beta": 109.13}, "sites": [["Ba", "4a", -0.001, 0.0062, 0], ["La", "4a", 0.0027, 0.4819, 0.7629], ["La", "4a", 0.2249, 0.4899, 0.3583], ["La", "4a", 0.2279, 0.0195, 0.1266], ["Mn", "4a", 0.1157, 0.0027, 0.3127], ["Mn", "4a", 0.1178, 0.4947, 0.5636], ["Mn", "4a", 0.3638, 0.0345, 0.9594], ["Mn", "4a", 0.3657, 0.469, 0.6613], ["O", "4a", 0.1013, 0.2757, 0.1825], ["O", "4a", 0.1196, 0.2526, 0.6851], ["O", "4a", 0.133, 0.2549, 0.4508], ["O", "4a", 0.1327, 0.2608, 0.9492], ["O", "4a", 0.251, 0.0421, 0.3438], ["O", "4a", 0.2557, 0.4538, 0.1699], ["O", "4a", 0.3511, 0.3907, 0.9887], ["O", "4a", 0.3663, 0.0975, 0.6343], ["O", "4a", 0.4773, -0.0057, 0.4502], ["O", "4a", 0.4823, 0.4425, 0.2567]], "relaxed_in": "r²SCAN+U (U = 1.7 eV on Mn)", "before_relaxation": {"source": "a calculated one from the Materials Project", "space_group": "Cc", "cell": {"a": 17.455, "b": 5.647, "c": 11.572, "beta": 109.24}, "sites": [["Ba", "4a", 0, 0.0036, 0], ["La", "4a", 0.003, 0.4781, 0.7649], ["La", "4a", 0.2241, 0.4881, 0.3552], ["La", "4a", 0.2272, 0.0117, 0.1292], ["Mn", "4a", 0.1161, 0.0021, 0.313], ["Mn", "4a", 0.1197, 0.4999, 0.5636], ["Mn", "4a", 0.3636, 0.0391, 0.9616], ["Mn", "4a", 0.3657, 0.4637, 0.6587], ["O", "4a", 0.104, 0.2688, 0.1819], ["O", "4a", 0.1172, 0.2578, 0.6852], ["O", "4a", 0.1312, 0.2603, 0.4474], ["O", "4a", 0.1384, 0.2529, 0.9531], ["O", "4a", 0.2522, 0.045, 0.3396], ["O", "4a", 0.255, 0.4776, 0.1709], ["O", "4a", 0.3505, 0.4037, 0.9836], ["O", "4a", 0.3668, 0.0818, 0.6387], ["O", "4a", 0.4767, 0.0034, 0.4467], ["O", "4a", 0.4825, 0.4403, 0.2563]]}}, "notes_on_the_results": {"notes": ["DFT reaches this structure both by itself and after a learned potential has taken the relaxation's first steps. No distortion of lower symmetry was looked for, except any that an order of spins or orbitals brings, so the crystal may be unstable against one.", "Through its 9 O, Ba shares faces with 3 La and 4 Mn, edges with 2 La and 2 Mn, and corners with 4 Ba, 5 La and 2 Mn. Through its 8 O, La1 shares faces with 2 Ba, 1 La and 3 Mn, edges with 2 Ba and 2 Mn, and corners with 7 La and 3 Mn. Through its 7 O, La2 shares faces with 2 La and 2 Mn, edges with 1 La and 2 Mn, and corners with 5 Ba, 2 La and 4 Mn. Through its 8 O, La3 shares faces with 1 Ba, 1 La and 3 Mn, edges with 1 La and 2 Mn, and corners with 9 La and 3 Mn. Through their 6 O, Mn1 and Mn2 each share faces with 2 Ba and 4 La, edges with 2 La, and corners with 6 Mn (Mn–O–Mn 142 to 177°). Through its 4 O, Mn3 shares an edge with 1 Ba, and corners with 1 Ba, 6 La and 4 Mn (Mn–O–Mn 119 to 146°). Through its 4 O, Mn4 shares edges with 1 Ba and 2 La, and corners with 1 Ba, 4 La and 4 Mn (Mn–O–Mn 119 to 152°).", "No other structure of this formula was found to lie lower.", "The magnetic order is undecided, since the lowest states are too close to rank with confidence.", "Occupations of the d shells' natural orbitals, out of 1 for each spin, with U = 1.7 eV on Mn: Mn1, majority 0.99 × 3, 0.97, 0.92 and minority 0.12, 0.10, 0.05, 0.04 × 2; Mn2, majority 1.00, 0.99 × 2, 0.98, 0.59 and minority 0.21, 0.13, 0.08, 0.07, 0.06; Mn3, majority 1.00, 0.99, 0.98 × 2, 0.96 and minority 0.11, 0.08 × 2, 0.05, 0.04; Mn4, majority 1.00, 0.99, 0.98 × 2, 0.95 and minority 0.11, 0.08 × 2, 0.05, 0.04.", "The electrons with a U may settle in several states, and this is the lowest that a search found in this cell."]}, "run_times": {"relaxation_and_ground_state": ["The learned potential PET-OMat, first guess at the structure, which DFT may not use (36 atoms): 10 s on 4 vCPUs (Intel Xeon).", "r²SCAN+U single point, 87 runs (spin-polarised): from 16 s (36 atoms, 36 k-points, light settings) to 3.0 min (36 atoms, 120 k-points) on 16 vCPUs, summing to 65 min.", "r²SCAN+U search for the lowest filling of the orbitals, 2 runs (36 atoms, 9 k-points, spin-polarised, light settings): 5.1 to 5.8 min each on 4 vCPUs (Intel Xeon).", "r²SCAN+U search for the lowest filling of the orbitals (72 atoms, 4 k-points, spin-polarised, light settings): 43 s on 16 vCPUs (Intel Xeon).", "r²SCAN+U relaxation, 7 runs (spin-polarised): from 74 s (36 atoms, 25 k-points, 6 steps) to 4.9 min (72 atoms, 18 k-points, 6 steps) on 16 vCPUs (Intel Xeon), summing to 19 min.", "r²SCAN+U single point with band energies, 2 runs (72 atoms, 50 k-points, spin-polarised): 2.3 min (bands at 22 k-points) and 3.7 min (bands at 57 k-points) on 16 vCPUs (AMD EPYC).", "Together these used 25 vCPU-hours."]}}